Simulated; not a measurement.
{"formula": "C6H8KN5O2", "space_group": "C2/c", "property": "surface energy and band edges", "of": {"face": "(1 0 -1)", "terminations": ["2 H, with 2 C at 0.44 Å beneath it as cut", "K, with 2 H at 0.77 Å beneath it as cut"]}, "method": {"name": "r²SCAN+rVV10 on a slab", "program": "dft"}, "notes": ["The cut breaks 3.0 K–O (2.69 to 2.70 Å) and 1.5 K–N (2.87 Å) bonds per nm², for the two new faces together.", "The slab's two sides differ, so its energy and stress are their means, and any pair of numbers is in the order of the terminations.", "The slab is bare and stoichiometric. A learned potential (PET-OMat) chose its cut.", "The remaining notes are on the crystal's structure and ground state.", "The gap in r²SCAN+rVV10 is typically 20 to 30% too narrow, by our tests."], "caution": "Some of these results are doubtful; see the notes after them.", "values": {"mean_surface_energy_J_per_m2": null, "ionisation_energy_eV": null, "electron_affinity_eV": null}, "structure": {"cell": {"a": 12.009, "b": 12.257, "c": 7.041, "beta": 116.21}, "sites": [["K", "4a", 0, 0, 0], ["C", "4e", 0, 0.413, 0.25], ["C", "4e", 0, 0.5316, 0.25], ["C", "8f", 0.101, 0.2415, 0.2762], ["C", "8f", 0.1059, 0.3544, 0.2785], ["O", "8f", 0.1576, 0.0925, 0.8668], ["N", "4e", 0, 0.1845, 0.25], ["N", "8f", 0.0605, 0.3041, 0.7835], ["N", "8f", 0.1015, 0.4062, 0.8061], ["H", "8f", 0.1361, 0.1705, 0.8458], ["H", "8f", 0.1819, 0.1943, 0.2952], ["H", "8f", 0.1898, 0.3958, 0.2974], ["H", "8f", 0.2411, 0.0889, 0.9857]], "relaxed_in": "r²SCAN+rVV10", "starting_structure": "a measured one from the Crystallography Open Database", "slab": {"atoms": 264, "thickness_A": 20.9, "surface_cell": {"a": 10.91, "b": 12.26, "gamma": 90.0}}}, "ground_state": {"method": "r²SCAN+rVV10", "program": "dft", "energy_above_hull_meV_per_atom": 199, "magnetic_order": "none"}, "notes_on_the_results": {"notes": ["As cut, the slab has an electric field inside, from a polar cut or from charge that passes between its sides, and it wasn't relaxed. Another termination of this face needn't have one. Such a field tilts a slab's levels, and makes its energy depend on its thickness. So its figures are unreliable, and none is given as a value.", "The remaining notes are on the crystal's structure and ground state.", "Its volume ends 6% smaller than in the measured structure from which it began. The calculation leaves out thermal and zero-point expansion."], "on_the_method": {"known_error": "None applies, since it gives no value."}}, "run_times": {"this_property": ["The learned potential PET-OMat, first guess at the structure, which DFT may not use (44 atoms): 15 s on 4 vCPUs (AMD EPYC).", "The learned potential PET-OMat, screening and relaxations of candidate slabs, 6 runs: from 7 s (at most 128 atoms) to 12 min (at most 200 atoms, 8 faces) on 16 vCPUs, summing to 34 min.", "r²SCAN+rVV10 single point, 21 runs: from 8 s (44 atoms, 36 k-points) to 8.4 min (264 atoms, 25 k-points, cell with vacuum) on 16 vCPUs (Intel Xeon), summing to 42 min.", "r²SCAN+rVV10 relaxation in a fixed cell, 4 runs (cell with vacuum): from 67 s (132 atoms, 6 k-points, 11 steps) to 5.2 min (264 atoms, 4 k-points, 12 steps) on 16 vCPUs (Intel Xeon), summing to 11 min.", "r²SCAN+rVV10 single point with band energies, 3 runs: from 5 s (44 atoms, 18 k-points, bands at 1 k-point) to 3.8 min (264 atoms, 4 k-points, bands at 12 k-points, cell with vacuum) on 16 vCPUs (Intel Xeon), summing to 5.2 min.", "r²SCAN+rVV10 single point with band energies (44 atoms, 12 k-points, bands at 1 k-point): 9 s on 4 vCPUs (Intel Xeon).", "HSE06 single point with band energies (44 atoms, 12 k-points, bands at 3 k-points): 18 s on 16 vCPUs (Intel Xeon).", "HSE06 single point, 2 runs (2 k-points, cell with vacuum): 46 s (132 atoms) and 2.3 min (176 atoms) on 16 vCPUs (Intel Xeon).", "Together these used 25 vCPU-hours.", "These runs were for 6 cuts of its faces together."]}}